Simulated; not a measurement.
{"material": "amorphous Si₇₇K₁₄Mg₉ oxide", "nominal_atomic_percent": {"K": 5.19, "Mg": 3.33, "O": 62.96, "Si": 28.52}, "how_its_cells_were_made": "The learned potential PET-MAD-S 1.6 cooled 6 melts of about 101 atoms (starting temperature 3900 to 4500 K) at 86 to 99 K/ps, with its pressure corrected to DFT's, to 45% of their starting temperature, and then to 300 K in a few ps. VASP, in r²SCAN+rVV10 without spin, then relaxed each glass's atoms and volume at 0 K. Springs kept the hot anions from pairing. So fast a quench leaves more disorder than a real glass has, and the composition may really crystallise or unmix.", "cell": "Number 2 of 6. One cell's values scatter about the glass's.", "atoms_in_the_cell": {"K": 4, "Mg": 4, "O": 62, "Si": 28}, "structure": {"method": "A learned potential's quench, last relaxed in r²SCAN+rVV10 by our DFT code.", "cubic_cell_side_angstrom": 11.236, "positions_angstrom": {"K": [[0.74, 4.4, 6.78], [2.1, 2.3, 3.22], [5.41, 4.99, 2.15], [9.36, 0.57, 7.81]], "Mg": [[8.58, 4.19, 8.01], [4.2, 8.94, 2.12], [7.23, 1.07, 4.01], [10.03, 11.1, 4.33]], "O": [[1.34, 2.5, 0.08], [5.71, 7.3, 7.05], [9.18, 7.5, 4.66], [9.71, 5.85, 2.67], [7.02, 9.59, 0.85], [2.73, 3.94, 5.18], [7.07, 8.91, 5.11], [10.11, 3.95, 4.5], [10.29, 3.33, 2.02], [1.57, 9.74, 5.21], [8.29, 10.93, 3.02], [1.15, 7.51, 3.78], [9.53, 10.17, 0.88], [3.26, 5.88, 3.42], [10.0, 2.03, 11.03], [4.65, 9.54, 9.75], [11.17, 9.8, 3.04], [5.5, 9.81, 3.12], [0.87, 4.95, 3.04], [8.29, 7.88, 7.12], [10.03, 5.38, 8.56], [7.44, 2.64, 8.33], [4.96, 3.25, 8.94], [5.86, 4.91, 10.81], [3.4, 8.16, 7.87], [9.65, 3.09, 6.84], [5.31, 7.56, 1.45], [4.38, 10.71, 7.36], [7.46, 5.42, 6.46], [2.51, 9.48, 2.68], [0.44, 0.34, 1.14], [7.92, 7.7, 2.3], [7.54, 3.36, 5.07], [7.19, 6.03, 8.81], [5.49, 2.49, 0.26], [7.55, 0.79, 0.7], [4.47, 8.83, 5.39], [3.45, 6.43, 5.97], [5.26, 4.84, 4.91], [0.55, 0.84, 4.79], [9.95, 4.7, 11.08], [1.05, 4.68, 9.77], [6.4, 2.19, 2.69], [5.81, 11.21, 5.21], [3.37, 3.95, 10.77], [4.88, 6.97, 9.71], [7.38, 5.71, 3.84], [5.25, 1.89, 6.8], [5.73, 0.73, 9.14], [3.07, 0.3, 9.45], [8.99, 1.41, 4.85], [7.26, 7.17, 11.07], [2.0, 2.53, 8.77], [0.08, 6.89, 10.48], [3.2, 0.67, 5.38], [0.62, 8.99, 0.59], [0.47, 0.6, 9.68], [2.54, 8.0, 10.38], [1.83, 6.72, 1.32], [9.48, 9.92, 5.81], [7.91, 3.35, 0.8], [1.44, 0.3, 7.28]], "Si": [[9.15, 2.91, 5.36], [8.56, 6.73, 3.39], [8.07, 10.67, 1.45], [1.65, 0.1, 5.64], [4.5, 10.94, 8.96], [1.76, 0.91, 8.72], [6.82, 2.15, 1.17], [0.22, 1.33, 11.12], [1.77, 6.3, 2.89], [4.23, 7.72, 6.54], [5.95, 2.14, 8.28], [7.17, 6.76, 7.36], [5.72, 9.62, 4.64], [3.63, 5.18, 4.93], [9.5, 3.37, 0.59], [4.94, 3.62, 10.49], [6.81, 8.02, 1.16], [1.37, 9.14, 3.7], [1.26, 7.61, 0.07], [11.05, 10.09, 1.42], [6.28, 6.32, 10.14], [1.97, 3.44, 10.14], [3.84, 8.15, 9.44], [8.58, 8.65, 5.67], [6.85, 4.81, 5.07], [10.54, 4.53, 3.07], [10.82, 5.45, 9.91], [4.6, 0.55, 6.17]]}}, "density": {"method": "The volume that VASP's r²SCAN+rVV10 gave after the learned potential's quench.", "known_error": "It was 4% from the measured density (root mean square) in 45 oxide glasses and dense films.", "g_per_cm3": 2.38}, "thermal_conductivity": {"method": "Calculated by the harmonic theory of Allen and Feldman, in r²SCAN+rVV10 without spin, by our plane-wave PAW DFT code. That relaxed the cell's atoms again at its volume, to 0.003 eV/Å, and found its force constants by perturbation theory, at 500 eV and Γ. They were interpolated to 4×4×4 wavevectors, with the long-ranged forces of the Born charges. A mode's diffusivity sums its couplings to the others by the heat flux, and we gave that sum's delta function a Gaussian's standard deviation of 1.5 meV, which is four spacings of the lower half of the modes. The modes have Bose–Einstein statistics, and the structure is frozen at every temperature. Anharmonicity, the long free paths of sound waves, any electrons' heat and a film's interfaces are left out.", "known_error": "It usually reads low, and it failed its check on films. For about 55 bulk oxide glasses at room temperature, it gave a median 0.8 of the measured value, and 0.65 to 1.1 for eight in ten. About a quarter of those were measured as diffusivities, which we multiplied by our own heat capacities. For 19 oxide and nitride films the median was 0.8 too, but that range was 0.5 to 1.6, and it predicted the changes between one laboratory's films no better than assuming none. In–Zn and In–Ga–Zn oxides read 0.45 to 0.75, and no oxide of Hf or Zr could be checked. Other temperatures are nearly unchecked, and the cold values can be much lower still, as Si₃N₄'s was at 100 K.", "at_300_k_w_per_m_k": 0.838, "along_x_y_and_z_at_300_k_w_per_m_k": [0.824, 0.88, 0.809], "by_temperature_w_per_m_k": {"100 K": 0.418, "150 K": 0.582, "200 K": 0.695, "250 K": 0.777, "300 K": 0.838, "400 K": 0.921, "500 K": 0.974, "600 K": 1.01}}, "dielectric_response": {"method": "Perturbation theory in r²SCAN+rVV10 by our DFT code, on a shifted 2×2×2 mesh, with the ions' part from the harmonic modes at Γ. One soft mode can dominate that part in a cell.", "known_error": "These weren't themselves checked against measurements. In 356 oxide cells both constants were a median 2% above those of a method in VASP, whose static constant erred by about 25% against measured oxides. That one was 1.6 to 1.8 times too high for five of nine films with much La or Zr, and only 0.4 to 0.6 of the four highest measured constants, those of Nb₂O₅, SrTa₂O₆, LaLuO₃ and a bismuth borate.", "electronic_dielectric_constant": 2.25, "static_dielectric_constant": 4.96, "mean_born_charges_e": {"K": 1.18, "Mg": 1.98, "O": -1.62, "Si": 3.14}}, "run_times": ["r²SCAN+rVV10 relaxation, perturbation theory with a field and Allen–Feldman sums in our DFT code (98 atoms): 514 s on 16 vCPUs (AMD EPYC)."]}